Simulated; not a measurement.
{"material": "monolayer WSSe (Se side down) on Sn(100)", "family": "contacts to monolayer semiconductors", "design": {"channel": "Se-down-WSSe", "contact": "Sn", "face": null}, "system": "monolayer WSSe (Se side down) on Sn(100)", "channel": "WSSe (Se side down)", "contact": "Sn", "contact_structure": "white tin", "contact_face": "(100)", "method": "One unstrained sheet on a slab of the contact, relaxed in r²SCAN+rVV10 by our DFT code, with 0.1 eV of Gaussian smearing, from a structure that the learned potential PET-MAD had chosen and relaxed. The free sheet's HSE06 band edges, with spin–orbit shifts from r²SCAN in VASP, are placed by the electrostatic potential at the sheet's innermost atoms. The values are the cells' weighted mean.", "check_against_measurements": {"summary": "Against published spectra of 18 monolayers on clean conductors (such as those of Bruix et al.), hole barriers were 0.20 eV off (root mean square, and 0.64 at worst), and the change from one channel to another 0.13 eV off, while three monolayer transistors' electron barriers (Xing et al. and Liu et al.) were 0.16 to 0.63 eV under the calculated ones. The change from one contact to another is much less sure: in those spectra it was 0.23 eV off, no better than predicting no change (0.20), and in devices, mostly of thicker flakes that were calculated as one sheet, it was 0.34 eV off against 0.42, a gain that rests on one laboratory's series, with only 5 of 14 large calculated changes measured at half their size or more. One more measured contact gave no result, as its relaxation didn't settle. A later comparison, with one spectrum each of MoSSe, WSSe, PtTe₂, phosphorene, arsenene and PbI₂ (such as that of Sakano et al.), was worse: their hole barriers were 0.38 eV off (0.73 for phosphorene), and a change of channel 0.41 eV, against 0.73 for predicting none. Beyond those, only the dichalcogenides of Mo and W, PtSe₂, InSe and GaSe were compared. The other properties, the metallic compounds and most of the other contacts weren't.", "properties": {"electron barrier": {"bar": "missed, with an error of 0.23 eV in a change of contact in spectra, against 0.20 for predicting no change, though it met the bar in devices and, over all the spectra, for a change of channel", "least_change_taken_as_resolved": "0.45 eV"}, "hole barrier": {"bar": "missed, with an error of 0.23 eV in a change of contact in spectra, against 0.20 for predicting no change, though it met the bar in devices and, over all the spectra, for a change of channel", "least_change_taken_as_resolved": "0.45 eV"}}, "failed": {"a barrier's change between two contacts, against spectra": "an error in a change of 0.23 eV, against a bar of 0.40 and 0.20 for predicting no change, though it beat that against devices"}}, "limits": "This is an ideal, clean and static contact to an undoped sheet, unlike a metal that is evaporated straight onto one. The free sheet's edges are moved rigidly, which leaves out the contact's screening of the gap and the mixing of their states. Barriers read from transistors can be far lower. Only pure Fe, Co and Ni have spin, and no charge density wave is looked for, though a contact's free top layer can relax into one. The sheet can shift one thin slab's work function by up to about 0.3 eV.", "notes": ["its edges are moved with the potential at its middle, so once carriers enter a band that lies on one side, the barriers can be off by about 0.3 eV"], "definitions": "The electron barrier is the sheet's conduction edge less the Fermi level, and the hole barrier the Fermi level less its valence edge. The spacing is between the two facing planes of atoms. The work of separation parts the two without letting either relax.", "free_sheet": {"structure": "Janus 2H", "lattice_A": [3.233, 3.233], "ionisation_energy_eV": 5.216, "electron_affinity_eV": 3.286}, "values": {"electron_barrier_eV": 1.02, "hole_barrier_eV": 0.91, "work_function_of_slab_underside_eV": 4.209, "vacuum_level_change_on_adding_sheet_eV": 0.824, "rigid_work_of_separation_J_per_m2": 0.391, "spacing_between_outer_planes_A": 3.457}, "cells": [{"contact_thickness": "4 planes", "contact_strains": [0.0211, -0.0432], "area_A2": 36.21, "weight": 0.5, "values": {"electron_barrier_eV": 0.999, "hole_barrier_eV": 0.931, "work_function_of_slab_underside_eV": 4.158, "vacuum_level_change_on_adding_sheet_eV": 0.856, "rigid_work_of_separation_J_per_m2": 0.405, "spacing_between_outer_planes_A": 3.425}, "largest_force_eV_per_A": 0.008, "structure_from_learned_potential": {"cell_A": [[6.466, 0.0, 0.0], [-3.233, 5.6, 0.0], [0.0, 0.0, 29.478]], "symbols": ["W", "S", "Se", "W", "S", "Se", "W", "S", "Se", "W", "S", "Se", "Sn", "Sn", "Sn", "Sn", "Sn", "Sn", "Sn", "Sn", "Sn", "Sn", "Sn", "Sn", "Sn", "Sn", "Sn", "Sn"], "positions_A": [[3.427, 6.702, 20.946], [3.426, 8.567, 22.478], [3.428, 8.567, 19.25], [1.81, 9.501, 20.946], [1.81, 11.367, 22.478], [1.812, 11.367, 19.25], [6.658, 6.701, 20.946], [6.659, 8.568, 22.478], [6.66, 8.569, 19.252], [5.042, 9.501, 20.946], [5.042, 11.368, 22.478], [5.044, 11.369, 19.252], [-1.495, 2.61, 15.756], [0.121, -0.19, 15.756], [1.91, 2.307, 15.757], [0.294, 5.107, 15.757], [3.232, 0.001, 12.821], [1.616, 2.801, 12.821], [-2.829, 4.901, 12.82], [-1.213, 2.101, 12.82], [4.848, 2.802, 9.902], [6.464, 0.002, 9.902], [2.019, 2.102, 9.901], [0.403, 4.902, 9.901], [3.23, 0.004, 7.001], [1.614, 2.803, 7.001], [3.635, 4.904, 7.0], [5.251, 2.104, 7.0]]}, "structure_after_dft": {"cell_A": [[6.466, 0.0, 0.0], [-3.233, 5.6, 0.0], [0.0, 0.0, 29.478]], "symbols": ["W", "S", "Se", "W", "S", "Se", "W", "S", "Se", "W", "S", "Se", "Sn", "Sn", "Sn", "Sn", "Sn", "Sn", "Sn", "Sn", "Sn", "Sn", "Sn", "Sn", "Sn", "Sn", "Sn", "Sn"], "positions_A": [[3.43, 6.715, 20.903], [3.43, 8.581, 22.433], [3.43, 8.581, 19.201], [1.814, 9.515, 20.903], [1.814, 11.381, 22.433], [1.814, 11.381, 19.201], [6.663, 6.715, 20.903], [6.663, 8.582, 22.433], [6.663, 8.581, 19.202], [5.047, 9.515, 20.903], [5.047, 11.382, 22.433], [5.046, 11.381, 19.202], [-1.42, 2.438, 15.78], [0.197, -0.361, 15.78], [1.836, 2.405, 15.772], [0.22, 5.205, 15.772], [3.232, 0.001, 12.828], [1.616, 2.801, 12.828], [-2.829, 4.901, 12.827], [-1.213, 2.101, 12.827], [4.848, 2.802, 9.93], [6.464, 0.002, 9.93], [2.019, 2.102, 9.93], [0.403, 4.902, 9.93], [3.23, 0.004, 7.081], [1.614, 2.803, 7.081], [3.635, 4.904, 7.081], [5.251, 2.104, 7.081]]}}, {"contact_thickness": "5 planes", "contact_strains": [0.0211, -0.0432], "area_A2": 36.21, "weight": 0.5, "values": {"electron_barrier_eV": 1.041, "hole_barrier_eV": 0.889, "work_function_of_slab_underside_eV": 4.261, "vacuum_level_change_on_adding_sheet_eV": 0.792, "rigid_work_of_separation_J_per_m2": 0.376, "spacing_between_outer_planes_A": 3.49}, "largest_force_eV_per_A": 0.004, "structure_from_learned_potential": {"cell_A": [[6.466, 0.0, 0.0], [-3.233, 5.6, 0.0], [0.0, 0.0, 32.422]], "symbols": ["W", "S", "Se", "W", "S", "Se", "W", "S", "Se", "W", "S", "Se", "Sn", "Sn", "Sn", "Sn", "Sn", "Sn", "Sn", "Sn", "Sn", "Sn", "Sn", "Sn", "Sn", "Sn", "Sn", "Sn", "Sn", "Sn", "Sn", "Sn"], "positions_A": [[3.43, 6.704, 23.89], [3.429, 8.57, 25.422], [3.431, 8.57, 22.194], [1.813, 9.504, 23.89], [1.813, 11.37, 25.422], [1.815, 11.37, 22.194], [6.661, 6.704, 23.89], [6.661, 8.57, 25.422], [6.663, 8.572, 22.196], [5.045, 9.504, 23.89], [5.045, 11.37, 25.422], [5.046, 11.371, 22.196], [-1.498, 2.614, 18.697], [0.118, -0.186, 18.697], [1.906, 2.312, 18.701], [0.29, 5.112, 18.701], [3.232, 0.001, 15.762], [1.616, 2.801, 15.762], [-2.829, 4.901, 15.762], [-1.213, 2.101, 15.762], [4.848, 2.802, 12.84], [6.464, 0.002, 12.84], [2.019, 2.102, 12.839], [0.403, 4.902, 12.839], [3.23, 0.004, 9.901], [1.614, 2.803, 9.901], [3.635, 4.904, 9.9], [5.251, 2.104, 9.9], [4.846, 2.805, 7.001], [6.462, 0.005, 7.001], [2.018, 2.105, 7.0], [0.401, 4.905, 7.0]]}, "structure_after_dft": {"cell_A": [[6.466, 0.0, 0.0], [-3.233, 5.6, 0.0], [0.0, 0.0, 32.422]], "symbols": ["W", "S", "Se", "W", "S", "Se", "W", "S", "Se", "W", "S", "Se", "Sn", "Sn", "Sn", "Sn", "Sn", "Sn", "Sn", "Sn", "Sn", "Sn", "Sn", "Sn", "Sn", "Sn", "Sn", "Sn", "Sn", "Sn", "Sn", "Sn"], "positions_A": [[3.433, 6.714, 23.874], [3.433, 8.581, 25.404], [3.433, 8.58, 22.172], [1.816, 9.514, 23.874], [1.816, 11.381, 25.404], [1.816, 11.38, 22.172], [6.666, 6.714, 23.874], [6.666, 8.581, 25.404], [6.666, 8.581, 22.173], [5.049, 9.514, 23.874], [5.049, 11.381, 25.404], [5.049, 11.38, 22.173], [-1.447, 2.489, 18.685], [0.17, -0.311, 18.685], [1.856, 2.375, 18.681], [0.24, 5.175, 18.681], [3.232, 0.001, 15.724], [1.616, 2.801, 15.724], [-2.829, 4.901, 15.724], [-1.213, 2.101, 15.724], [4.848, 2.802, 12.841], [6.464, 0.002, 12.841], [2.019, 2.102, 12.84], [0.403, 4.902, 12.84], [3.23, 0.004, 9.945], [1.614, 2.803, 9.945], [3.635, 4.904, 9.945], [5.251, 2.104, 9.945], [4.846, 2.805, 7.064], [6.462, 0.005, 7.064], [2.018, 2.105, 7.063], [0.401, 4.905, 7.063]]}}], "notes_on_the_results": {"notes": ["the sheet is polar, so its ionisation energy and affinity are those of the side that faces the contact; on the free sheet's far side the vacuum level differs from that side's by +0.71 eV, in r²SCAN"]}, "run_times": ["starting structure from the learned potential PET-MAD, 2 runs (28 to 32 atoms): 23 to 25 s each on 16 vCPUs (AMD EPYC, Intel Xeon).", "r²SCAN+rVV10 relaxation in our DFT code, 2 runs (28 to 32 atoms): 117 to 216 s each on 16 vCPUs (AMD EPYC).", "r²SCAN+rVV10 single point in our DFT code, 2 runs (28 to 32 atoms): 60 to 328 s each on 16 vCPUs (AMD EPYC, Intel Xeon).", "r²SCAN+rVV10 single points on the whole and its two parts in our DFT code, 2 runs (28 to 32 atoms): 79 to 163 s each on 16 vCPUs (AMD EPYC)."]}